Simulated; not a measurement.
{"formula": "TiV2O4", "space_group": "Fd-3m", "property": "band gap and magnetic moments under pressure", "method": {"name": "r²SCAN+U (U = 1.4 eV on Ti and 1 eV on V), from cells of slightly less and more volume with the shape and atoms relaxed, at 0 K", "program": "dft", "known_error": "In our tests of r²SCAN on nine mostly stiff crystals without moments, the gap's dE/d ln V was on average 1.0 eV from the measured one and its dE/dP 7 meV per GPa, though a soft crystal's error per GPa can be many times that, and those tests say nothing of a magnet's slopes."}, "notes": ["The remaining notes are on the crystal's structure and ground state.", "In our tests on oxides, the gap in r²SCAN with a U missed measured ones by 0.5 eV on average, and was about as often too wide as too narrow.", "r²SCAN+U can choose the wrong magnetic order, or give one to a crystal that really has none."], "caution": "The crystal's structure or ground state is in some doubt; see the notes after the results.", "values": {"gap_slope_with_pressure_meV_per_GPa": -7.1, "gap_slope_with_log_volume_eV": 1.28, "least_direct_gap_slope_with_log_volume_eV": 1.09, "log_moment_slope_with_log_volume": 0.33, "hydrostatic_bulk_modulus_GPa": 181}, "structure": {"origin_choice": 2, "cell": {"a": 8.521}, "sites": [["Ti", "8a", 0.125, 0.125, 0.125], ["V", "16d", 0.5, 0.5, 0.5], ["O", "32e", 0.2502, 0.2502, 0.2502]], "relaxed_in": "r²SCAN+U (U = 1.4 eV on Ti and 1 eV on V)", "starting_structure": "a calculated one from the Open Quantum Materials Database"}, "ground_state": {"method": "r²SCAN+U", "program": "dft", "energy_above_hull_meV_per_atom": 0, "band_gap_eV": 1.32, "magnetic_order": "antiferromagnetic"}, "notes_on_the_results": {"notes": ["With 2% less and more volume (steps of 0.02 in ln V), and the shape and atoms relaxed, in the same magnetic order, the pressure changes by +3.79 and −3.47 GPa, which is a bulk modulus of 181 GPa.", "The r²SCAN+U gap changes by −25 meV when squeezed and by +26 meV when stretched, so dE/d ln V is 1.28 eV and dE/dP is −7.1 meV per GPa.", "The least direct gap changes by −20 meV when squeezed and by +23 meV when stretched, so its dE/d ln V is 1.09 eV and its dE/dP is −6.0 meV per GPa.", "The integral of the spin density's size, which is 0.79 μB per atom, changes by −0.66% when squeezed and by +0.64% when stretched, so d ln m/d ln V is 0.33.", "The remaining notes are on the crystal's structure and ground state.", "In its magnetic order, a distortion strains the crystal by up to 0.4% and shifts atoms by up to 0.03 Å, which is averaged out in the structure that is given."]}, "run_times": {"this_property": ["r²SCAN+U relaxation in a fixed cell, 5 runs (28 atoms, 108 k-points, spin-polarised): from 77 s (3 steps) to 3.5 min (4 steps) on 16 vCPUs, summing to 9.3 min.", "r²SCAN+U single point with band energies, 3 runs (28 atoms, 108 k-points, spin-polarised): from 40 s (bands at 16 k-points) to 85 s (bands at 15 k-points) on 16 vCPUs, summing to 2.9 min.", "Together these used 3.3 vCPU-hours."]}}